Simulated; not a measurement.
{"film": "amorphous In–Ga–Zn oxide (In:Ga:Zn = 2:1:1)", "defect": "one added H", "method": "Plane-wave PAW DFT in VASP 6.6.1, with the potentials In_d, Ga_d_GW, Zn, O and H, at 450 eV, in a periodic amorphous cell of about 72 metal atoms, made self-consistent at the one k-point (¼, ¼, ¼). Each run begins with a rough one in PBEsol, which in a charged cell gives a BRMIX warning, as it starts from neutral atoms. Every run is a single point at a structure that r²SCAN relaxed in our DFT code, in a cell that a learned potential had quenched. A defect's structure is a minimum from a search about one site. It needn't be the lowest there, nor its charge the stable one. The cell has one defect for about 100 O, and a uniform background cancels any charge. Its O are matched to the perfect film's by the least movement, which also names any vacant site, and a distance from the defect is from the nearest of that site and its H. r²SCAN and LAK are meta-GGAs, and HSE06 is a screened hybrid. A hyperfine coupling, as ESR or ENDOR sees it, is between the cell's one unpaired electron and a nucleus, with the atoms at rest, scalar relativity and no spin–orbit coupling. It has an isotropic (Fermi contact) part and a dipolar one, and its principal values include both. The core's polarisation is included for O, and left out for the metals. The nuclear g-factors are 5.586 for ¹H, −0.758 for ¹⁷O, 1.231 for ¹¹⁵In, 1.344 for ⁶⁹Ga and 0.350 for ⁶⁷Zn, from PySCF's table. An atom's spin is that within its own sphere, so the atoms' spins add up to less than one, and H's small sphere holds only about 37% of a neutral H atom's. The spread is the share of the atoms over which the spin lies, by the participation ratio of their spins' sizes. The pattern's standard deviation is that in field of all the ESR lines together, resolved splittings included, from the couplings of all the cell's In, Ga and H, taken as those isotopes, over all directions, at a g of 2 and in a much greater field. It isn't one line's width, and where one nucleus gives most of it, ESR may see separate lines. In, Ga and Zn count as bonded to O within 2.65, 2.35 and 2.5 Å, and to H within 2.45, 2.2 and 2.25, and H to O within 1.3.", "film's_making": "The film is modelled by 8 cubic, periodic and stoichiometric cells of 171 atoms, with no surface and no hydrogen of their own. A learned potential cooled each from a melt, at 10 K/ps from 1,900 to 700 K, at no pressure. r²SCAN relaxed the cells to zero pressure, though a cube keeps a shear stress of about 1 GPa, and aged them: it put a vacancy (neutral, and +2) or a proton at each O, or a hydride beside each metal atom, relaxed, undid that and relaxed again, and kept any form that was over 0.04 eV lower with no O–O or metal–metal bond. A wider search can still find lower ones. A sputtered or ALD film isn't made so, and its structure may differ.", "known_errors": "Such a form is almost never the stable one, and many sites have none. Of about 2,100, 99% lay over the mean of the two neighbouring charges in HSE06, and a neutral H atom by 1.7 to 3.2 eV. In eight small radicals in r²SCAN, each element's largest principal values were on average within 3% of those of PySCF with all electrons. In another, whose spin lies in a p orbital of O, r²SCAN's isotropic part there was 50% too large, and HSE06's 4%. At a Zn with spin in its d shell, the core's term that is left out can exceed the isotropic coupling. In six defects' cells in r²SCAN, four k-points moved the largest isotropic coupling by at most 3%, though in three the gap closed, so a larger cell, which wasn't tried, might not hold the electron so. LAK's and HSE06's values are at r²SCAN's structure, and would differ at their own. No second code has repeated a film.", "lab_check": "Against the largest principal values at ten nuclei, of interstitial Zn in ZnSe, H in CaF₂, muonium in MgO and the radicals ZnH, GaO and InO, HSE06's median miss was 5%, with eight within 30%, which passes our bars of 15% and three quarters. r²SCAN's was 5%, and LAK's 6%. But the only Ga and In among them, in GaO and InO, were 46 and 68% too small in HSE06, 30 and 44% in r²SCAN, and 10 and 12% in LAK. We found no measured coupling of a vacancy, or in a film.", "series": "Hyperfine couplings: added H atoms in amorphous In–Ga–Zn oxide (In:Ga:Zn = 2:1:1)", "cell": {"name": "cell 7, site 90", "atoms_with_no_defect": "In36 Ga18 Zn18 O99", "side_Å": 13.11, "film's_density_g/cm³": 6.1}, "charge": "0", "hydrogen_is": "H on metal", "about_this_form": ["This form is a minimum in r²SCAN, but not in HSE06. Relaxing it in HSE06 in our DFT code led to another structure, with a move of 1.9 Å and a formation energy about 2.4 eV lower, whose highest electron lies in the conduction band. All values here, HSE06's included, are at r²SCAN's structure."], "electrons": "one fewer than O²⁻, OH⁻, H⁻ and H₂ need, as with a neutral H atom or a hole on O", "spin's_spread": {"r²SCAN": 0.057, "LAK": 0.06, "HSE06": 0.036}, "atom_with_the_most_spin_in_its_sphere": {"r²SCAN": "H 171", "LAK": "H 171", "HSE06": "H 171"}, "nuclei,_which_are_any_H_and_the_atoms_with_the_most_spin_or_contact_density": [{"nucleus": "¹H of atom 171", "neighbours_(and_how_many_O_each_metal_has)": "In at 1.86 Å (4 O); nearest O at 2.43 and 2.69 Å", "spin_in_s,_p_and_d": {"r²SCAN": "0.173 0.000 0.000", "LAK": "0.166 0.000 0.000", "HSE06": "0.226 0.000 0.000"}, "isotropic_coupling_MHz": {"HSE06": 855}, "principal_values_MHz": {"HSE06": [852, 854, 858]}}, {"nucleus": "¹⁷O of atom 155", "neighbours_(and_how_many_O_each_metal_has)": "Zn at 1.99 Å (4 O), In at 2.13 Å (4 O), In at 2.26 Å (6 O), In at 2.38 Å (5 O)", "from_the_defect_Å": 2.69, "in_the_perfect_film": "Zn at 2.01 Å (4 O), In at 2.16 Å (5 O), In at 2.21 Å (6 O), In at 2.23 Å (5 O)", "moved_from_there_Å": 0.19, "spin_in_s,_p_and_d": {"r²SCAN": "0.003 0.146 0.000", "LAK": "0.003 0.146 0.000", "HSE06": "0.004 0.186 0.000"}, "isotropic_coupling_MHz": {"HSE06": -16.5}, "principal_values_MHz": {"HSE06": [18.1, 18.3, -86.0]}}, {"nucleus": "¹⁷O of atom 118", "neighbours_(and_how_many_O_each_metal_has)": "In at 2.11 Å (4 O), In at 2.16 Å (5 O), In at 2.25 Å (6 O), In at 2.33 Å (6 O)", "from_the_defect_Å": 2.88, "in_the_perfect_film": "In at 2.13 Å (5 O), In at 2.16 Å (5 O), In at 2.22 Å (6 O), In at 2.38 Å (6 O)", "moved_from_there_Å": 0.06, "spin_in_s,_p_and_d": {"r²SCAN": "0.001 0.078 0.000", "LAK": "0.001 0.077 0.000", "HSE06": "0.002 0.086 0.000"}, "isotropic_coupling_MHz": {"HSE06": -8.0}, "principal_values_MHz": {"HSE06": [8.2, 8.5, -40.6]}}, {"nucleus": "¹¹⁵In of atom 30", "neighbours": "O at 2.04, 2.11, 2.13 and 2.13 Å; H at 1.86 Å; nearest metal In at 3.27 Å", "from_the_defect_Å": 1.86, "in_the_perfect_film": "O at 2.06, 2.13, 2.16, 2.17 and 2.23 Å; nearest metal In at 3.22 Å", "moved_from_there_Å": 0.17, "spin_in_s,_p_and_d": {"r²SCAN": "-0.019 0.000 0.037", "LAK": "-0.018 -0.002 0.035", "HSE06": "-0.025 0.002 0.043"}, "isotropic_coupling_MHz": {"HSE06": -710}, "principal_values_MHz": {"HSE06": [-635, -742, -753]}}, {"nucleus": "⁶⁷Zn of atom 66", "neighbours": "O at 1.87, 1.95, 1.97 and 2.12 Å; nearest metal Zn at 2.87 Å", "from_the_defect_Å": 4.55, "in_the_perfect_film": "O at 1.89, 1.98, 2.01 and 2.04 Å; nearest metal Zn at 2.86 Å", "moved_from_there_Å": 0.17, "spin_in_s,_p_and_d": {"r²SCAN": "-0.001 0.001 0.009", "LAK": "-0.001 0.001 0.010", "HSE06": "-0.001 0.001 0.005"}, "isotropic_coupling_MHz": {"HSE06": -5.5}, "principal_values_MHz": {"HSE06": [-3.7, -6.1, -6.7]}}, {"nucleus": "⁶⁹Ga of atom 40", "neighbours": "O at 1.84, 1.86, 1.87 and 1.89 Å; nearest metal In at 3.06 Å", "from_the_defect_Å": 2.47, "in_the_perfect_film": "O at 1.83, 1.84, 1.84 and 1.90 Å; nearest metal In at 3.19 Å", "moved_from_there_Å": 0.44, "spin_in_s,_p_and_d": {"r²SCAN": "-0.002 -0.003 0.000", "LAK": "-0.002 -0.003 0.000", "HSE06": "-0.002 -0.004 0.001"}, "isotropic_coupling_MHz": {"HSE06": -35.3}, "principal_values_MHz": {"HSE06": [-34.3, -35.0, -36.5]}}, {"nucleus": "¹¹⁵In of atom 31", "neighbours": "O at 2.07, 2.08, 2.11, 2.16 and 2.24 Å; nearest metal Zn at 3.12 Å", "from_the_defect_Å": 3.38, "in_the_perfect_film": "O at 2.06, 2.12, 2.13, 2.16 and 2.22 Å; nearest metal Zn at 3.16 Å", "moved_from_there_Å": 0.08, "spin_in_s,_p_and_d": {"r²SCAN": "-0.002 -0.002 0.001", "LAK": "-0.002 -0.002 0.001", "HSE06": "-0.002 -0.002 0.000"}, "isotropic_coupling_MHz": {"HSE06": -38.0}, "principal_values_MHz": {"HSE06": [-37.4, -38.3, -38.4]}}, {"nucleus": "¹¹⁵In of atom 0", "neighbours": "O at 2.04, 2.14, 2.15, 2.33 and 2.38 Å; nearest metal Ga at 3.22 Å", "from_the_defect_Å": 4.68, "in_the_perfect_film": "O at 2.07, 2.12, 2.15, 2.23 and 2.32 Å; nearest metal Ga at 3.19 Å", "moved_from_there_Å": 0.06, "spin_in_s,_p_and_d": {"r²SCAN": "-0.002 -0.001 0.002", "LAK": "-0.002 -0.001 0.001", "HSE06": "-0.003 -0.001 0.001"}, "isotropic_coupling_MHz": {"HSE06": -73.6}, "principal_values_MHz": {"HSE06": [-71.8, -74.2, -74.7]}}], "ESR_pattern's_standard_deviation_mT": {"whole": {"r²SCAN": 59.6, "LAK": 54.8, "HSE06": 75.3}, "without_the_nucleus_that_adds_most": {"r²SCAN": 15.8, "LAK": 15.3, "HSE06": 18.3}}, "run_times": ["r²SCAN single point with spin, and hyperfine couplings, in VASP (172 atoms): 2,652 s on 16 vCPUs (AMD EPYC).", "LAK single point with spin, and hyperfine couplings, in VASP (172 atoms): 1,472 s on 16 vCPUs (Intel Xeon).", "HSE06 single point with spin, and hyperfine couplings, in VASP (172 atoms): 4,374 s on 32 vCPUs (AMD EPYC)."]}